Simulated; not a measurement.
{"step": "Rh(acac)* → Rh* + acac*", "abbreviations": {"acac": "acetylacetonate, C5H7O2"}, "face": "MnP-type RhSi(011)", "about": "Part of a network of reactions for the thermal atomic layer deposition of RhSi on itself. The slab was cut from the crystal at rev-vdW-DF2's lattice (a = 5.570, b = 3.107, c = 6.393 Å), and is 7.0 Å thick, with its lowest 50% of atoms held and Si outermost. In rev-vdW-DF2 it had the lowest surface energy of 38 endings of 9 low-index faces that aren't polar, each in its smallest cell, at chemical potentials midway between those of the film's equilibria with its two neighbouring solids. In rev-vdW-DF2's tests of this slab with Cl, CO and an adatom, a finer k-mesh than the energies' moved an energy of adsorption by up to 0.02 eV (1.2%), and more held layers by 0.05 eV (3.8%), where the percentages are of those energies' mean size. The film is taken to be this form of the crystal, though it may grow in another, or be amorphous.", "method": "Plane-wave PAW DFT in our DFT code. rev-vdW-DF2 made the structures and vibrations, from starts that learned potentials proposed, and r²SCAN+rVV10, optB88-vdW and RPBE are single points on those structures. optB88-vdW is close kin to rev-vdW-DF2, so their agreement shows little, and RPBE has no dispersion, so it binds large fragments too weakly. A star marks what is adsorbed. Each fragment is alone in its cell on a clean face, where a film that grows is crowded and rough. Energies are electronic, with no zero-point energy unless they say so. The slab is Rh48Si48, with its lowest 48 atoms held, in a cell of 1.58 nm² by 25 Å, with a dipole correction. Its k-mesh is 2×2 shifted for structures and 2×2 shifted for energies, which are extrapolated from a Gaussian smearing of 0.2 eV. Each energy had a search for lower electronic states. rev-vdW-DF2's also tested for a magnet, and the other methods have spin only where it found one. Wavenumbers are with the slab held still, so by the reduced mass the stretch of a bond to one of its atoms is too low, by up to about half where that atom is much the lighter. Reactants and products are each at their lowest found, and apart, from runs that aren't among those timed here. Atoms count as bonded within 1.22 times the sum of their covalent radii plus 0.1 Å, and hollows of different stacking aren't told apart.", "search": "The learned potential PET-MAD began 32 scans, and refined the lowest, which it also tried at 24 other places. Another learned potential climbed from 32 copies of the lowest tops. DFT tried 3 of the lowest paths, and a lower one may exist. Moves between sites and conformers are taken to be faster than the step. One calculator jumped between all these structures, which is the likely cause of any warning on its trajectory's energy.", "known_errors": ["Against 15 barriers of small molecules on Ru, Rh, Ir and NiAl, derived from measurements (three are those of functionals that match molecular beams, one of them RPBE), the mean absolute error was 0.41 eV (46% of the mean size) in rev-vdW-DF2, 0.50 (55%) in r²SCAN+rVV10, 0.35 (39%) in optB88-vdW and 0.16 (18%) in RPBE. On average rev-vdW-DF2 put the 7 from the gas 0.56 eV (77%) too low, the 5 splittings on the surface 0.29 eV (31%) too low and the 3 recombinations 0.28 eV (22%) too high. In rev-vdW-DF2, 29 differences between them of over 0.2 eV (0.87 on average) were 58% off, and 86% had the right sign. So rev-vdW-DF2 missed our pass mark (0.2 eV and 25%, with differences under 50% off and 85% right in sign). RPBE met it. Trends between faces are barely tested. No measured case had a halogen, a precursor or a large ligand, or was on Mo or a silicide.", "In all 26 whole reactions that were checked against tabulated enthalpies (of metal halides, carbonyls and RuO₄), all four methods put the way from the gaseous precursor to the film too far uphill, by a mean 1.6 to 1.9 eV a molecule (47% to 57% of the mean size). Their spread doesn't show this error, and how it's shared among the steps is unknown.", "A random 162 steps were searched again on PET-MAD alone, about three times as hard and from another seed. In rev-vdW-DF2 its top was over 0.1 eV lower (about 14% of a typical barrier) in 24, and that much higher in 11. Only 10 of the lower ones were converged saddles that lead to the products, and those were at most 0.5 eV lower.", "As a test of the program alone, VASP made r²SCAN+rVV10 single points on the same structures for 1099 steps of smaller fragments without spin. Its barriers differed from our DFT code's by a mean 0.004 eV (0.6% of their mean size), and by at most 0.03."], "outcome": "The top is a saddle that was converged on DFT's forces, with a negative curvature along its mode. DFT relaxations from its two sides gave the structures before and after it. Those could stop at 0.05 eV/Å, so either may be a shelf and no true minimum. The saddle's mode hardly changes the reacting Rh–C distance, so it's mainly another motion, such as a turn, a slide or an approach to the slab.", "top_above_the_reactants_eV": {"rev-vdW-DF2": 1.26, "r²SCAN+rVV10": 1.35, "optB88-vdW": 1.23, "RPBE": 0.97, "range": "0.38 eV, 32% of their mean size (0.12 eV without RPBE)"}, "reaction_energy_eV": {"rev-vdW-DF2": 0.78, "r²SCAN+rVV10": 0.84, "optB88-vdW": 0.85, "RPBE": 0.99, "range": "0.21 eV, 24% of their mean size (0.07 eV without RPBE)", "signs": "agree"}, "rates": {"about": "By transition-state theory, at kT/h over the highest in free energy of the top and the two sides, with no tunnelling, diffusion or count of equivalent paths. Where two fragments meet, a constant is per site, and is to be multiplied by both coverages. The adsorbate's atoms vibrate harmonically on a rigid slab, with imaginary modes and those under 50 cm⁻¹ raised to that, which understates the entropy of what is loosely bound.", "°C": [200, 300, 400], "forward": {"rev-vdW-DF2_zero_point_change_to_the_top_eV": -0.1, "rev-vdW-DF2_prefactor_over_the_top_at_300_°C_per_s": "2.5e+13", "log10_rate_constant_per_s": {"rev-vdW-DF2": [1.1, 3.3, 4.8], "r²SCAN+rVV10": [0.0, 2.4, 4.1], "optB88-vdW": [1.4, 3.5, 5.0], "RPBE": [1.6, 3.5, 4.9], "range": [1.6, 1.1, 0.9], "range_without_RPBE": [1.4, 1.1, 0.9]}}, "backward": {"rev-vdW-DF2_zero_point_change_to_the_top_eV": -0.11, "rev-vdW-DF2_prefactor_over_the_top_at_300_°C_per_s": "1.4e+14", "log10_rate_constant_per_s": {"rev-vdW-DF2": [10.2, 11.0, 11.5], "r²SCAN+rVV10": [9.8, 10.6, 11.2], "optB88-vdW": [11.2, 11.8, 12.2], "RPBE": [13.0, 13.1, 13.1], "range": [3.2, 2.5, 1.9], "range_without_RPBE": [1.4, 1.2, 1.0]}}}, "in_rev-vdW-DF2": {"apart": {"Rh(acac)*": "Rh to 3 Rh and 2 Si; O to 1 Si (×2)", "Rh*": "Rh to 4 Rh and 2 Si", "acac*": "O to 1 Si (×2); C to 1 Rh (×2)"}, "along_the_path": {"before": {"eV_against_the_top_on_the_structures_mesh": -1.23, "parting_Rh1–C8_Å": 2.23, "bonded": "Rh to 3 Rh and 2 Si; O to 1 Si (×2)"}, "top": {"eV_against_the_top_on_the_structures_mesh": 0.0, "parting_Rh1–C8_Å": 4.51, "bonded": "Rh to 4 Rh and 2 Si; O to 1 Si (×2)"}, "after": {"eV_against_the_top_on_the_structures_mesh": -0.47, "parting_Rh1–C8_Å": 5.04, "bonded": "Rh to 4 Rh and 2 Si; O to 1 Si (×2)"}}, "at_the_top": {"bonds_to_the_slab_Å": {"Rh1–Si(s)": [2.23, 2.35], "Rh1–Rh(s)": [2.7, 2.76, 2.92, 2.94], "O7–Si(s)": [1.74], "O15–Si(s)": [1.68]}, "own_bonds_Å": {"Rh1–H3": 1.89, "C2–H3": 1.21, "C2–C6": 1.44, "C6–O7": 1.31, "C6–C8": 1.47, "C8–C10": 1.35, "C10–C11": 1.5, "C10–O15": 1.35}, "bader_charge_e": -1.82, "bader_charges_e": {"Rh1": -0.61, "C2": -0.03, "C6": 0.69, "O7": -1.33, "C8": -0.03, "C10": 0.58, "C11": 0.04, "O15": -1.39}, "work_function_eV": {"clean": 4.84, "with_it": 4.18}, "d_band_centre_of_the_bonded_atoms_when_clean_eV": -2.06, "largest_move_of_a_slab_atom_Å": 0.3, "wavenumbers_cm-1": "104i 52 62 80 102 118 137 147 186 189 197 260 307 387 402 445 468 496 540 618 677 787 923 963 982 1017 1022 1110 1155 1207 1243 1284 1327 1359 1417 1420 1428 1594 1837 2940 2981 2994 3046 3056 3080", "structure_Å": "Rh1 0.00 0.00 0.88; C2 -1.87 -1.36 2.89; H3 -1.26 -0.93 1.93; H4 -1.82 -2.44 2.66; H5 -1.31 -1.07 3.78; C6 -3.19 -0.79 2.78; O7 -4.01 -1.27 1.89; C8 -3.63 0.39 3.53; H9 -4.00 0.22 4.55; C10 -3.63 1.66 3.07; C11 -4.19 2.82 3.82; H12 -4.99 3.29 3.21; H13 -4.61 2.52 4.79; H14 -3.42 3.59 3.98; O15 -3.02 2.04 1.92; Si(s) -0.05 0.10 -1.48; Rh(s) -2.35 -0.21 -0.87; Rh(s) 2.04 1.24 -0.81; Rh(s) -0.66 2.29 -0.52; Rh(s) -0.34 -2.23 -0.60; Si(s) 1.86 -1.09 0.27; Si(s) -4.24 -1.38 0.17; Si(s) -2.93 1.91 0.24"}}, "run_times": ["a search for a fragment's poses with the learned potential PET-MAD (111 atoms): 1,244 s on 16 vCPUs (AMD EPYC).", "a search for a step's saddles with the learned potential PET-MAD (111 atoms): 2,417 s on 16 vCPUs (AMD EPYC).", "rev-vdW-DF2 search for a saddle and its ends in our DFT code, with the learned potential PET-MAD choosing the steps, 2 runs (111 atoms): 719 to 2,231 s each on 16 vCPUs (AMD EPYC).", "rev-vdW-DF2 relaxation of a slab in our DFT code (96 atoms): 34 s on 16 vCPUs (AMD EPYC).", "rev-vdW-DF2 single point on a slab in our DFT code, with a search for lower electronic states, 3 runs (96 to 111 atoms): 30 to 615 s each on 16 vCPUs (AMD EPYC, Intel Xeon).", "r²SCAN+rVV10 single point on a slab in our DFT code, with a search for lower electronic states, 2 runs (96 to 111 atoms): 138 to 170 s each on 16 vCPUs (AMD EPYC).", "optB88-vdW single point on a slab in our DFT code, with a search for lower electronic states, 2 runs (96 to 111 atoms): 26 to 58 s each on 16 vCPUs (AMD EPYC, Intel Xeon).", "RPBE single point on a slab in our DFT code, with a search for lower electronic states, 2 runs (96 to 111 atoms): 19 to 96 s each on 16 vCPUs (AMD EPYC, Intel Xeon).", "searches for saddles and their ends with a learned potential, and not DFT (111 atoms): 13 s on one shared H100.", "rev-vdW-DF2 force constants of an adsorbate by finite differences in our DFT code, 3 runs (111 atoms): 877 to 1,274 s each on 16 vCPUs (AMD EPYC, Intel Xeon)."]}